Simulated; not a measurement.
{"material": "amorphous Zr₀.₇Y₀.₃O₁.₈₅ on 4H-SiC", "family": "amorphous insulators on GaN and silicon carbide", "design": {"channel": "4H-SiC", "host": "Zr", "guest": "Y", "share": 0.3, "nitrogen": 0}, "what": "one periodic stack of amorphous Zr₀.₇Y₀.₃O₁.₈₅ and 4H-SiC(0001), with two interfaces", "formula": "Y10Zr23C120H24O73Si120", "method": "Quenched from the melt with the learned potential PET-MAD, and partly relaxed in r²SCAN with the channel's inner planes held. The barriers use this stack's line-up, HSE06 edges for the channel, and dielectric-dependent PBE0 edges for the vibrating glass. The channel is two mirrored halves, whose backs are capped with hydrogen and face each other across a gap.", "check_against_measurements": {"summary": "Barriers for holes were compared with 18 photoemission values from three groups, mostly of simple oxides on GaN. A change of insulator within one group's values was 0.63 eV off, against 1.03 eV for predicting no change, but among the metal oxides alone it was hardly better than predicting no change. Barriers for electrons failed the same check (1.6 eV off, no better than no change), and oxynitrides, the interface's own dipole and the other properties are unchecked.", "properties": {"barrier for holes": {"bar": "missed, with an error in a change of 0.63 eV, where 0.5 was allowed and predicting no change gives 1.03", "least_change_taken_as_resolved": "0.65 eV"}}, "failed": {"barrier for electrons": "an error in a change of 1.63 eV, against a bar of 0.50 and 1.60 for predicting no change"}}, "caveats": ["The hybrid's gaps of these glasses can miss those of real films by about 2 eV either way. Silica's is 9.9 eV against a measured 8.9 (Afanas'ev and Stesmans, 2000), and MgO's barriers on GaN are 2.3 eV for holes and 0.1 for electrons, against a measured 1.2 and 2.8 (Supardan and colleagues, 2019)."], "caution": "Some of these results are doubtful; see the notes after them.", "quench_ps": 13.8, "barriers_ev": {"electrons": 0.688, "holes": 1.952}, "r2scan_gap_at_one_k_point_ev": 1.5, "largest_force_left_ev_angstrom": 0.071, "structure_from_learned_potential": {"lattice_angstrom": [[9.228, 5.328, 0.0], [-9.228, 5.328, 0.0], [0.0, 0.0, 44.409]], "sites_fractional": [["Si", 0.9989, 0.5008, 0.6165], ["Si", 0.1628, 0.8319, 0.6178], ["Si", 0.9978, 0.0026, 0.6177], ["Si", 0.1683, 0.3401, 0.6158], ["Si", 0.3306, 0.6717, 0.618], ["Si", 0.3265, 0.1651, 0.6184], ["Si", 0.4981, 0.5006, 0.6194], ["Si", 0.6578, 0.8288, 0.618], ["Si", 0.4984, 0.0033, 0.6177], ["Si", 0.6698, 0.3328, 0.6185], ["Si", 0.831, 0.6674, 0.6182], ["Si", 0.8328, 0.1668, 0.615], ["C", 0.1643, 0.6681, 0.6028], ["C", 0.3291, 0.0, 0.6039], ["C", 0.164, 0.1684, 0.6031], ["C", 0.336, 0.5058, 0.6033], ["C", 0.4974, 0.8363, 0.6032], ["C", 0.4986, 0.3322, 0.6053], ["C", 0.6641, 0.6651, 0.6039], ["C", 0.8293, 0.9962, 0.6034], ["C", 0.6652, 0.1673, 0.6027], ["C", 0.8315, 0.5013, 0.6034], ["C", 0.9979, 0.835, 0.6041], ["C", 0.9999, 0.3355, 0.6021], ["Si", 0.1665, 0.6671, 0.5605], ["Si", 0.3324, 0.9999, 0.5609], ["Si", 0.1662, 0.1667, 0.5605], ["Si", 0.3344, 0.5015, 0.5607], ["Si", 0.4996, 0.8339, 0.5607], ["Si", 0.4998, 0.3332, 0.5615], ["Si", 0.6659, 0.6659, 0.561], ["Si", 0.8324, 0.9986, 0.5606], ["Si", 0.666, 0.1668, 0.5604], ["Si", 0.8326, 0.5002, 0.5607], ["Si", 0.9996, 0.8336, 0.5609], ["Si", 0.0002, 0.3341, 0.56], ["C", 0.1667, 0.5, 0.5463], ["C", 0.3333, 0.8333, 0.5463], ["C", 0.1667, 1.0, 0.5463], ["C", 0.3333, 0.3333, 0.5463], ["C", 0.5, 0.6667, 0.5463], ["C", 0.5, 0.1667, 0.5463], ["C", 0.6667, 0.5, 0.5463], ["C", 0.8333, 0.8333, 0.5463], ["C", 0.6667, 1.0, 0.5463], ["C", 0.8333, 0.3333, 0.5463], ["C", 0.0, 0.6667, 0.5463], ["C", 0.0, 0.1667, 0.5463], ["Si", 0.1667, 0.5, 0.5037], ["Si", 0.3333, 0.8333, 0.5037], ["Si", 0.1667, 1.0, 0.5037], ["Si", 0.3333, 0.3333, 0.5037], ["Si", 0.5, 0.6667, 0.5037], ["Si", 0.5, 0.1667, 0.5037], ["Si", 0.6667, 0.5, 0.5037], ["Si", 0.8333, 0.8333, 0.5037], ["Si", 0.6667, 1.0, 0.5037], ["Si", 0.8333, 0.3333, 0.5037], ["Si", 0.0, 0.6667, 0.5037], ["Si", 0.0, 0.1667, 0.5037], ["C", 0.1667, 0.6667, 0.4895], ["C", 0.3333, 0.0, 0.4895], ["C", 0.1667, 0.1667, 0.4895], ["C", 0.3333, 0.5, 0.4895], ["C", 0.5, 0.8333, 0.4895], ["C", 0.5, 0.3333, 0.4895], ["C", 0.6667, 0.6667, 0.4895], ["C", 0.8333, 0.0, 0.4895], ["C", 0.6667, 0.1667, 0.4895], ["C", 0.8333, 0.5, 0.4895], ["C", 0.0, 0.8333, 0.4895], ["C", 0.0, 0.3333, 0.4895], ["Si", 0.1667, 0.6667, 0.447], ["Si", 0.3333, 0.0, 0.447], ["Si", 0.1667, 0.1667, 0.447], ["Si", 0.3333, 0.5, 0.447], ["Si", 0.5, 0.8333, 0.447], ["Si", 0.5, 0.3333, 0.447], ["Si", 0.6667, 0.6667, 0.447], ["Si", 0.8333, 0.0, 0.447], ["Si", 0.6667, 0.1667, 0.447], ["Si", 0.8333, 0.5, 0.447], ["Si", 0.0, 0.8333, 0.447], ["Si", 0.0, 0.3333, 0.447], ["C", 1.0, 0.5, 0.4329], ["C", 0.1667, 0.8333, 0.4329], ["C", 0.0, 0.0, 0.4329], ["C", 0.1667, 0.3333, 0.4329], ["C", 0.3333, 0.6667, 0.4329], ["C", 0.3333, 0.1667, 0.4329], ["C", 0.5, 0.5, 0.4329], ["C", 0.6667, 0.8333, 0.4329], ["C", 0.5, 1.0, 0.4329], ["C", 0.6667, 0.3333, 0.4329], ["C", 0.8333, 0.6667, 0.4329], ["C", 0.8333, 0.1667, 0.4329], ["Si", 1.0, 0.5, 0.3903], ["Si", 0.1667, 0.8333, 0.3903], ["Si", 0.0, 0.0, 0.3903], ["Si", 0.1667, 0.3333, 0.3903], ["Si", 0.3333, 0.6667, 0.3903], ["Si", 0.3333, 0.1667, 0.3903], ["Si", 0.5, 0.5, 0.3903], ["Si", 0.6667, 0.8333, 0.3903], ["Si", 0.5, 1.0, 0.3903], ["Si", 0.6667, 0.3333, 0.3903], ["Si", 0.8333, 0.6667, 0.3903], ["Si", 0.8333, 0.1667, 0.3903], ["C", 0.1667, 0.6667, 0.3761], ["C", 0.3333, 0.0, 0.3761], ["C", 0.1667, 0.1667, 0.3761], ["C", 0.3333, 0.5, 0.3761], ["C", 0.5, 0.8333, 0.3761], ["C", 0.5, 0.3333, 0.3761], ["C", 0.6667, 0.6667, 0.3761], ["C", 0.8333, 0.0, 0.3761], ["C", 0.6667, 0.1667, 0.3761], ["C", 0.8333, 0.5, 0.3761], ["C", 0.0, 0.8333, 0.3761], ["C", 0.0, 0.3333, 0.3761], ["H", 0.1667, 0.6667, 0.352], ["H", 0.3333, 0.0, 0.352], ["H", 0.1667, 0.1667, 0.352], ["H", 0.3333, 0.5, 0.352], ["H", 0.5, 0.8333, 0.352], ["H", 0.5, 0.3333, 0.352], ["H", 0.6667, 0.6667, 0.352], ["H", 0.8333, 0.0, 0.352], ["H", 0.6667, 0.1667, 0.352], ["H", 0.8333, 0.5, 0.352], ["H", 0.0, 0.8333, 0.352], ["H", 0.0, 0.3333, 0.352], ["Si", 0.001, 0.5027, 0.0074], ["Si", 0.1655, 0.8407, 0.9981], ["Si", 0.9987, 0.0026, 0.0007], ["Si", 0.1726, 0.3448, 0.0014], ["Si", 0.3431, 0.6749, 0.9989], ["Si", 0.333, 0.1726, 0.9988], ["Si", 0.5038, 0.5087, 0.9995], ["Si", 0.6728, 0.8422, 0.0026], ["Si", 0.4981, 0.0057, 0.9984], ["Si", 0.6622, 0.3328, 0.9965], ["Si", 0.8359, 0.6722, 0.9999], ["Si", 0.8344, 0.1707, 0.0002], ["C", 0.1698, 0.6724, 0.0118], ["C", 0.3315, 0.004, 0.0133], ["C", 0.1672, 0.1718, 0.0137], ["C", 0.3392, 0.5089, 0.0148], ["C", 0.5024, 0.8416, 0.0145], ["C", 0.501, 0.3382, 0.0129], ["C", 0.6701, 0.6708, 0.0147], ["C", 0.8379, 0.0079, 0.0157], ["C", 0.666, 0.1706, 0.013], ["C", 0.8314, 0.5006, 0.0126], ["C", 0.0013, 0.8366, 0.0144], ["C", 0.0013, 0.3371, 0.0154], ["Si", 0.1681, 0.6685, 0.0567], ["Si", 0.3329, 0.001, 0.0561], ["Si", 0.1672, 0.1673, 0.0564], ["Si", 0.3353, 0.5018, 0.0568], ["Si", 0.5005, 0.8351, 0.0566], ["Si", 0.4999, 0.3337, 0.0559], ["Si", 0.667, 0.6671, 0.0568], ["Si", 0.8341, 0.0014, 0.0573], ["Si", 0.6656, 0.1668, 0.0559], ["Si", 0.8317, 0.4992, 0.0568], ["Si", 0.0004, 0.8344, 0.0567], ["Si", 0.9999, 0.3332, 0.0578], ["C", 0.1667, 0.5, 0.0707], ["C", 0.3333, 0.8333, 0.0707], ["C", 0.1667, 1.0, 0.0707], ["C", 0.3333, 0.3333, 0.0707], ["C", 0.5, 0.6667, 0.0707], ["C", 0.5, 0.1667, 0.0707], ["C", 0.6667, 0.5, 0.0707], ["C", 0.8333, 0.8333, 0.0707], ["C", 0.6667, 1.0, 0.0707], ["C", 0.8333, 0.3333, 0.0707], ["C", 0.0, 0.6667, 0.0707], ["C", 0.0, 0.1667, 0.0707], ["Si", 0.1667, 0.5, 0.1134], ["Si", 0.3333, 0.8333, 0.1134], ["Si", 0.1667, 1.0, 0.1134], ["Si", 0.3333, 0.3333, 0.1134], ["Si", 0.5, 0.6667, 0.1134], ["Si", 0.5, 0.1667, 0.1134], ["Si", 0.6667, 0.5, 0.1134], ["Si", 0.8333, 0.8333, 0.1134], ["Si", 0.6667, 1.0, 0.1134], ["Si", 0.8333, 0.3333, 0.1134], ["Si", 0.0, 0.6667, 0.1134], ["Si", 0.0, 0.1667, 0.1134], ["C", 0.1667, 0.6667, 0.1276], ["C", 0.3333, 0.0, 0.1276], ["C", 0.1667, 0.1667, 0.1276], ["C", 0.3333, 0.5, 0.1276], ["C", 0.5, 0.8333, 0.1276], ["C", 0.5, 0.3333, 0.1276], ["C", 0.6667, 0.6667, 0.1276], ["C", 0.8333, 0.0, 0.1276], ["C", 0.6667, 0.1667, 0.1276], ["C", 0.8333, 0.5, 0.1276], ["C", 0.0, 0.8333, 0.1276], ["C", 0.0, 0.3333, 0.1276], ["Si", 0.1667, 0.6667, 0.1701], ["Si", 0.3333, 0.0, 0.1701], ["Si", 0.1667, 0.1667, 0.1701], ["Si", 0.3333, 0.5, 0.1701], ["Si", 0.5, 0.8333, 0.1701], ["Si", 0.5, 0.3333, 0.1701], ["Si", 0.6667, 0.6667, 0.1701], ["Si", 0.8333, 0.0, 0.1701], ["Si", 0.6667, 0.1667, 0.1701], ["Si", 0.8333, 0.5, 0.1701], ["Si", 0.0, 0.8333, 0.1701], ["Si", 0.0, 0.3333, 0.1701], ["C", 1.0, 0.5, 0.1841], ["C", 0.1667, 0.8333, 0.1841], ["C", 0.0, 0.0, 0.1841], ["C", 0.1667, 0.3333, 0.1841], ["C", 0.3333, 0.6667, 0.1841], ["C", 0.3333, 0.1667, 0.1841], ["C", 0.5, 0.5, 0.1841], ["C", 0.6667, 0.8333, 0.1841], ["C", 0.5, 1.0, 0.1841], ["C", 0.6667, 0.3333, 0.1841], ["C", 0.8333, 0.6667, 0.1841], ["C", 0.8333, 0.1667, 0.1841], ["Si", 1.0, 0.5, 0.2268], ["Si", 0.1667, 0.8333, 0.2268], ["Si", 0.0, 0.0, 0.2268], ["Si", 0.1667, 0.3333, 0.2268], ["Si", 0.3333, 0.6667, 0.2268], ["Si", 0.3333, 0.1667, 0.2268], ["Si", 0.5, 0.5, 0.2268], ["Si", 0.6667, 0.8333, 0.2268], ["Si", 0.5, 1.0, 0.2268], ["Si", 0.6667, 0.3333, 0.2268], ["Si", 0.8333, 0.6667, 0.2268], ["Si", 0.8333, 0.1667, 0.2268], ["C", 0.1667, 0.6667, 0.241], ["C", 0.3333, 0.0, 0.241], ["C", 0.1667, 0.1667, 0.241], ["C", 0.3333, 0.5, 0.241], ["C", 0.5, 0.8333, 0.241], ["C", 0.5, 0.3333, 0.241], ["C", 0.6667, 0.6667, 0.241], ["C", 0.8333, 0.0, 0.241], ["C", 0.6667, 0.1667, 0.241], ["C", 0.8333, 0.5, 0.241], ["C", 0.0, 0.8333, 0.241], ["C", 0.0, 0.3333, 0.241], ["H", 0.1667, 0.6667, 0.2651], ["H", 0.3333, 0.0, 0.2651], ["H", 0.1667, 0.1667, 0.2651], ["H", 0.3333, 0.5, 0.2651], ["H", 0.5, 0.8333, 0.2651], ["H", 0.5, 0.3333, 0.2651], ["H", 0.6667, 0.6667, 0.2651], ["H", 0.8333, 0.0, 0.2651], ["H", 0.6667, 0.1667, 0.2651], ["H", 0.8333, 0.5, 0.2651], ["H", 0.0, 0.8333, 0.2651], ["H", 0.0, 0.3333, 0.2651], ["O", 0.9996, 0.0135, 0.6557], ["O", 0.6504, 0.3281, 0.9597], ["O", 0.5735, 0.9271, 0.9128], ["Zr", 0.7875, 0.2296, 0.6884], ["O", 0.3932, 0.3319, 0.8542], ["O", 0.0092, 0.6035, 0.8259], ["Y", 0.6238, 0.9624, 0.7428], ["O", 0.3187, 0.8878, 0.8931], ["O", 0.5397, 0.0818, 0.7751], ["Zr", 0.4699, 0.361, 0.9305], ["Zr", 0.7416, 0.6759, 0.8724], ["Zr", 0.6283, 0.2845, 0.7509], ["O", 0.1188, 0.3142, 0.7701], ["O", 0.7437, 0.281, 0.8823], ["Zr", 0.4732, 0.8358, 0.871], ["O", 0.2855, 0.0422, 0.7151], ["O", 0.893, 0.4527, 0.7096], ["O", 0.848, 0.1823, 0.9643], ["O", 0.0037, 0.2708, 0.7024], ["Zr", 0.0905, 0.8965, 0.7397], ["O", 0.8655, 0.2635, 0.8214], ["O", 0.5892, 0.1855, 0.7096], ["O", 0.9444, 0.718, 0.8924], ["O", 0.7993, 0.237, 0.7497], ["O", 0.4235, 0.8435, 0.7127], ["O", 0.6088, 0.4825, 0.8973], ["Zr", 0.6602, 0.0825, 0.8146], ["O", 0.4276, 0.6407, 0.8985], ["Zr", 0.5885, 0.3134, 0.8646], ["O", 0.7101, 0.5035, 0.8427], ["O", 0.7611, 0.4754, 0.772], ["O", 0.1231, 0.3658, 0.8597], ["O", 0.1777, 0.3499, 0.6524], ["O", 0.4948, 0.4966, 0.657], ["O", 0.142, 0.7586, 0.7135], ["O", 0.6029, 0.4424, 0.7251], ["Zr", 0.5201, 0.7146, 0.8053], ["O", 0.6497, 0.6476, 0.787], ["Y", 0.6991, 0.1669, 0.9278], ["Y", 0.9337, 0.9636, 0.8053], ["O", 0.6876, 0.85, 0.9669], ["O", 0.7269, 0.9546, 0.7905], ["O", 0.9962, 0.5064, 0.6532], ["O", 0.4906, 0.0134, 0.6544], ["O", 0.163, 0.8505, 0.9609], ["O", 0.8757, 0.7816, 0.8356], ["O", 0.47, 0.1866, 0.9074], ["Zr", 0.846, 0.6112, 0.8072], ["O", 0.339, 0.5302, 0.8166], ["O", 0.2386, 0.8761, 0.7697], ["Zr", 0.342, 0.0551, 0.7966], ["O", 0.4849, 0.0156, 0.9614], ["O", 0.5086, 0.5191, 0.9623], ["O", 0.3318, 0.1776, 0.9613], ["Zr", 0.3397, 0.4929, 0.8638], ["O", 0.2195, 0.9837, 0.8362], ["Y", 0.0763, 0.194, 0.9358], ["Zr", 0.2327, 0.2341, 0.7512], ["O", 0.4177, 0.2449, 0.7709], ["O", 0.9059, 0.177, 0.9082], ["O", 0.2863, 0.3203, 0.9087], ["Zr", 0.5408, 0.7507, 0.9351], ["O", 0.8406, 0.6754, 0.6558], ["O", 0.3095, 0.1602, 0.6559], ["O", 0.5746, 0.7036, 0.8517], ["Zr", 0.8968, 0.2012, 0.8645], ["O", 0.2292, 0.5429, 0.7211], ["O", 0.8974, 0.7512, 0.7146], ["O", 0.4468, 0.7582, 0.7675], ["O", 0.2694, 0.6654, 0.8577], ["O", 0.6937, 0.0245, 0.8566], ["Zr", 0.0141, 0.3882, 0.7392], ["O", 0.9924, 0.9936, 0.9638], ["O", 0.752, 0.786, 0.9119], ["O", 0.3278, 0.6834, 0.6545], ["Y", 0.1014, 0.463, 0.8138], ["O", 0.6309, 0.7359, 0.7213], ["Zr", 0.333, 0.9301, 0.6859], ["Y", 0.4996, 0.3151, 0.6836], ["O", 0.9905, 0.082, 0.8482], ["O", 0.1485, 0.0561, 0.7798], ["Y", 0.1314, 0.7685, 0.8604], ["O", 0.8378, 0.1699, 0.6511], ["Zr", 0.319, 0.9949, 0.9299], ["Zr", 0.1291, 0.199, 0.6825], ["O", 0.6808, 0.3282, 0.6558], ["O", 0.6389, 0.8074, 0.6545], ["Y", 0.8067, 0.8736, 0.6863], ["O", 0.172, 0.3642, 0.9659], ["O", 0.7499, 0.0323, 0.7033], ["O", 0.0583, 0.0649, 0.725], ["O", 0.1557, 0.8222, 0.6558], ["Y", 0.1993, 0.1372, 0.8677], ["Zr", 0.2651, 0.714, 0.7465], ["Zr", 0.9397, 0.8208, 0.9308], ["O", 0.1352, 0.0067, 0.9122], ["Y", 0.4199, 0.6206, 0.6886], ["O", 0.4754, 0.8771, 0.8244], ["Zr", 0.7202, 0.6364, 0.7446], ["Zr", 0.974, 0.6333, 0.6827], ["O", 0.3065, 0.3229, 0.7092], ["O", 0.8494, 0.6759, 0.9635], ["O", 0.526, 0.1672, 0.8297], ["O", 0.0896, 0.5569, 0.7696], ["O", 0.9236, 0.7809, 0.7734], ["O", 0.3688, 0.6927, 0.963]]}, "structure_after_r2scan": {"lattice_angstrom": [[9.228, 5.328, 0.0], [-9.228, 5.328, 0.0], [0.0, 0.0, 44.409]], "sites_fractional": [["Si", 0.9997, 0.497, 0.6154], ["Si", 0.1621, 0.8277, 0.6176], ["Si", 0.9971, 0.9986, 0.617], ["Si", 0.1671, 0.3353, 0.6162], ["Si", 0.3315, 0.6693, 0.6182], ["Si", 0.3264, 0.1627, 0.6176], ["Si", 0.499, 0.4958, 0.6193], ["Si", 0.6593, 0.8253, 0.6178], ["Si", 0.4986, 0.0006, 0.6172], ["Si", 0.6703, 0.3305, 0.618], ["Si", 0.8321, 0.6634, 0.6179], ["Si", 0.832, 0.1634, 0.6149], ["C", 0.1657, 0.6654, 0.6026], ["C", 0.3289, 0.997, 0.6038], ["C", 0.1634, 0.1654, 0.6028], ["C", 0.3354, 0.5025, 0.604], ["C", 0.4982, 0.8334, 0.6034], ["C", 0.4988, 0.3292, 0.6047], ["C", 0.6648, 0.6615, 0.6038], ["C", 0.829, 0.9935, 0.6031], ["C", 0.6652, 0.1645, 0.6024], ["C", 0.8324, 0.4985, 0.6029], ["C", 0.9981, 0.8318, 0.6038], ["C", 0.9997, 0.3314, 0.6019], ["Si", 0.167, 0.6668, 0.5604], ["Si", 0.3322, 0.9993, 0.5608], ["Si", 0.166, 0.1662, 0.5604], ["Si", 0.3343, 0.5011, 0.561], ["Si", 0.4997, 0.8334, 0.5608], ["Si", 0.4999, 0.3327, 0.5613], ["Si", 0.6661, 0.6652, 0.561], ["Si", 0.8322, 0.9981, 0.5605], ["Si", 0.6659, 0.1662, 0.5603], ["Si", 0.8326, 0.4997, 0.5605], ["Si", 0.9996, 0.833, 0.5608], ["Si", 0.0002, 0.3332, 0.56], ["C", 0.1667, 0.5, 0.5463], ["C", 0.3333, 0.8333, 0.5463], ["C", 0.1667, 1.0, 0.5463], ["C", 0.3333, 0.3333, 0.5463], ["C", 0.5, 0.6667, 0.5463], ["C", 0.5, 0.1667, 0.5463], ["C", 0.6667, 0.5, 0.5463], ["C", 0.8333, 0.8333, 0.5463], ["C", 0.6667, 1.0, 0.5463], ["C", 0.8333, 0.3333, 0.5463], ["C", 0.0, 0.6667, 0.5463], ["C", 0.0, 0.1667, 0.5463], ["Si", 0.1667, 0.5, 0.5037], ["Si", 0.3333, 0.8333, 0.5037], ["Si", 0.1667, 1.0, 0.5037], ["Si", 0.3333, 0.3333, 0.5037], ["Si", 0.5, 0.6667, 0.5037], ["Si", 0.5, 0.1667, 0.5037], ["Si", 0.6667, 0.5, 0.5037], ["Si", 0.8333, 0.8333, 0.5037], ["Si", 0.6667, 1.0, 0.5037], ["Si", 0.8333, 0.3333, 0.5037], ["Si", 0.0, 0.6667, 0.5037], ["Si", 0.0, 0.1667, 0.5037], ["C", 0.1667, 0.6667, 0.4895], ["C", 0.3333, 0.0, 0.4895], ["C", 0.1667, 0.1667, 0.4895], ["C", 0.3333, 0.5, 0.4895], ["C", 0.5, 0.8333, 0.4895], ["C", 0.5, 0.3333, 0.4895], ["C", 0.6667, 0.6667, 0.4895], ["C", 0.8333, 0.0, 0.4895], ["C", 0.6667, 0.1667, 0.4895], ["C", 0.8333, 0.5, 0.4895], ["C", 0.0, 0.8333, 0.4895], ["C", 0.0, 0.3333, 0.4895], ["Si", 0.1667, 0.6667, 0.447], ["Si", 0.3333, 0.0, 0.447], ["Si", 0.1667, 0.1667, 0.447], ["Si", 0.3333, 0.5, 0.447], ["Si", 0.5, 0.8333, 0.447], ["Si", 0.5, 0.3333, 0.447], ["Si", 0.6667, 0.6667, 0.447], ["Si", 0.8333, 0.0, 0.447], ["Si", 0.6667, 0.1667, 0.447], ["Si", 0.8333, 0.5, 0.447], ["Si", 0.0, 0.8333, 0.447], ["Si", 0.0, 0.3333, 0.447], ["C", 1.0, 0.5, 0.4329], ["C", 0.1667, 0.8333, 0.4329], ["C", 0.0, 0.0, 0.4329], ["C", 0.1667, 0.3333, 0.4329], ["C", 0.3333, 0.6667, 0.4329], ["C", 0.3333, 0.1667, 0.4329], ["C", 0.5, 0.5, 0.4329], ["C", 0.6667, 0.8333, 0.4329], ["C", 0.5, 1.0, 0.4329], ["C", 0.6667, 0.3333, 0.4329], ["C", 0.8333, 0.6667, 0.4329], ["C", 0.8333, 0.1667, 0.4329], ["Si", 1.0, 0.5, 0.3903], ["Si", 0.1667, 0.8333, 0.3903], ["Si", 0.0, 0.0, 0.3903], ["Si", 0.1667, 0.3333, 0.3903], ["Si", 0.3333, 0.6667, 0.3903], ["Si", 0.3333, 0.1667, 0.3903], ["Si", 0.5, 0.5, 0.3903], ["Si", 0.6667, 0.8333, 0.3903], ["Si", 0.5, 1.0, 0.3903], ["Si", 0.6667, 0.3333, 0.3903], ["Si", 0.8333, 0.6667, 0.3903], ["Si", 0.8333, 0.1667, 0.3903], ["C", 0.1667, 0.6667, 0.3761], ["C", 0.3333, 0.0, 0.3761], ["C", 0.1667, 0.1667, 0.3761], ["C", 0.3333, 0.5, 0.3761], ["C", 0.5, 0.8333, 0.3761], ["C", 0.5, 0.3333, 0.3761], ["C", 0.6667, 0.6667, 0.3761], ["C", 0.8333, 0.0, 0.3761], ["C", 0.6667, 0.1667, 0.3761], ["C", 0.8333, 0.5, 0.3761], ["C", 0.0, 0.8333, 0.3761], ["C", 0.0, 0.3333, 0.3761], ["H", 0.1667, 0.6667, 0.352], ["H", 0.3333, 0.0, 0.352], ["H", 0.1667, 0.1667, 0.352], ["H", 0.3333, 0.5, 0.352], ["H", 0.5, 0.8333, 0.352], ["H", 0.5, 0.3333, 0.352], ["H", 0.6667, 0.6667, 0.352], ["H", 0.8333, 0.0, 0.352], ["H", 0.6667, 0.1667, 0.352], ["H", 0.8333, 0.5, 0.352], ["H", 0.0, 0.8333, 0.352], ["H", 0.0, 0.3333, 0.352], ["Si", 0.0006, 0.4998, 0.0071], ["Si", 0.1651, 0.836, 0.9981], ["Si", 0.9981, 0.9986, 1.0], ["Si", 0.1707, 0.3407, 0.0005], ["Si", 0.3418, 0.6703, 0.9989], ["Si", 0.3317, 0.168, 0.9985], ["Si", 0.5029, 0.5039, 0.9993], ["Si", 0.6727, 0.84, 0.0018], ["Si", 0.4989, 0.0016, 0.9984], ["Si", 0.6619, 0.3298, 0.9974], ["Si", 0.8358, 0.6687, 0.9999], ["Si", 0.8343, 0.1692, 0.0001], ["C", 0.1697, 0.6693, 0.012], ["C", 0.3319, 0.0008, 0.0129], ["C", 0.1663, 0.1683, 0.0133], ["C", 0.3379, 0.5043, 0.0144], ["C", 0.5022, 0.8379, 0.0142], ["C", 0.4995, 0.3346, 0.013], ["C", 0.6692, 0.6682, 0.0142], ["C", 0.8374, 0.0051, 0.0152], ["C", 0.6654, 0.1675, 0.0132], ["C", 0.8311, 0.4979, 0.013], ["C", 0.0011, 0.8337, 0.0142], ["C", 0.0014, 0.335, 0.0153], ["Si", 0.1679, 0.6677, 0.0568], ["Si", 0.3328, 0.0004, 0.0559], ["Si", 0.1669, 0.1667, 0.0561], ["Si", 0.335, 0.501, 0.0565], ["Si", 0.5006, 0.8344, 0.0564], ["Si", 0.4993, 0.333, 0.0559], ["Si", 0.6669, 0.6668, 0.0565], ["Si", 0.834, 0.0009, 0.057], ["Si", 0.6655, 0.1661, 0.056], ["Si", 0.8318, 0.4988, 0.057], ["Si", 0.0004, 0.834, 0.0565], ["Si", 0.9999, 0.3329, 0.0577], ["C", 0.1667, 0.5, 0.0707], ["C", 0.3333, 0.8333, 0.0707], ["C", 0.1667, 1.0, 0.0707], ["C", 0.3333, 0.3333, 0.0707], ["C", 0.5, 0.6667, 0.0707], ["C", 0.5, 0.1667, 0.0707], ["C", 0.6667, 0.5, 0.0707], ["C", 0.8333, 0.8333, 0.0707], ["C", 0.6667, 1.0, 0.0707], ["C", 0.8333, 0.3333, 0.0707], ["C", 0.0, 0.6667, 0.0707], ["C", 0.0, 0.1667, 0.0707], ["Si", 0.1667, 0.5, 0.1134], ["Si", 0.3333, 0.8333, 0.1134], ["Si", 0.1667, 1.0, 0.1134], ["Si", 0.3333, 0.3333, 0.1134], ["Si", 0.5, 0.6667, 0.1134], ["Si", 0.5, 0.1667, 0.1134], ["Si", 0.6667, 0.5, 0.1134], ["Si", 0.8333, 0.8333, 0.1134], ["Si", 0.6667, 1.0, 0.1134], ["Si", 0.8333, 0.3333, 0.1134], ["Si", 0.0, 0.6667, 0.1134], ["Si", 0.0, 0.1667, 0.1134], ["C", 0.1667, 0.6667, 0.1276], ["C", 0.3333, 0.0, 0.1276], ["C", 0.1667, 0.1667, 0.1276], ["C", 0.3333, 0.5, 0.1276], ["C", 0.5, 0.8333, 0.1276], ["C", 0.5, 0.3333, 0.1276], ["C", 0.6667, 0.6667, 0.1276], ["C", 0.8333, 0.0, 0.1276], ["C", 0.6667, 0.1667, 0.1276], ["C", 0.8333, 0.5, 0.1276], ["C", 0.0, 0.8333, 0.1276], ["C", 0.0, 0.3333, 0.1276], ["Si", 0.1667, 0.6667, 0.1701], ["Si", 0.3333, 0.0, 0.1701], ["Si", 0.1667, 0.1667, 0.1701], ["Si", 0.3333, 0.5, 0.1701], ["Si", 0.5, 0.8333, 0.1701], ["Si", 0.5, 0.3333, 0.1701], ["Si", 0.6667, 0.6667, 0.1701], ["Si", 0.8333, 0.0, 0.1701], ["Si", 0.6667, 0.1667, 0.1701], ["Si", 0.8333, 0.5, 0.1701], ["Si", 0.0, 0.8333, 0.1701], ["Si", 0.0, 0.3333, 0.1701], ["C", 1.0, 0.5, 0.1841], ["C", 0.1667, 0.8333, 0.1841], ["C", 0.0, 0.0, 0.1841], ["C", 0.1667, 0.3333, 0.1841], ["C", 0.3333, 0.6667, 0.1841], ["C", 0.3333, 0.1667, 0.1841], ["C", 0.5, 0.5, 0.1841], ["C", 0.6667, 0.8333, 0.1841], ["C", 0.5, 1.0, 0.1841], ["C", 0.6667, 0.3333, 0.1841], ["C", 0.8333, 0.6667, 0.1841], ["C", 0.8333, 0.1667, 0.1841], ["Si", 1.0, 0.5, 0.2268], ["Si", 0.1667, 0.8333, 0.2268], ["Si", 0.0, 0.0, 0.2268], ["Si", 0.1667, 0.3333, 0.2268], ["Si", 0.3333, 0.6667, 0.2268], ["Si", 0.3333, 0.1667, 0.2268], ["Si", 0.5, 0.5, 0.2268], ["Si", 0.6667, 0.8333, 0.2268], ["Si", 0.5, 1.0, 0.2268], ["Si", 0.6667, 0.3333, 0.2268], ["Si", 0.8333, 0.6667, 0.2268], ["Si", 0.8333, 0.1667, 0.2268], ["C", 0.1667, 0.6667, 0.241], ["C", 0.3333, 0.0, 0.241], ["C", 0.1667, 0.1667, 0.241], ["C", 0.3333, 0.5, 0.241], ["C", 0.5, 0.8333, 0.241], ["C", 0.5, 0.3333, 0.241], ["C", 0.6667, 0.6667, 0.241], ["C", 0.8333, 0.0, 0.241], ["C", 0.6667, 0.1667, 0.241], ["C", 0.8333, 0.5, 0.241], ["C", 0.0, 0.8333, 0.241], ["C", 0.0, 0.3333, 0.241], ["H", 0.1667, 0.6667, 0.2651], ["H", 0.3333, 0.0, 0.2651], ["H", 0.1667, 0.1667, 0.2651], ["H", 0.3333, 0.5, 0.2651], ["H", 0.5, 0.8333, 0.2651], ["H", 0.5, 0.3333, 0.2651], ["H", 0.6667, 0.6667, 0.2651], ["H", 0.8333, 0.0, 0.2651], ["H", 0.6667, 0.1667, 0.2651], ["H", 0.8333, 0.5, 0.2651], ["H", 0.0, 0.8333, 0.2651], ["H", 0.0, 0.3333, 0.2651], ["O", 0.9971, 0.0037, 0.6549], ["O", 0.6454, 0.3255, 0.9606], ["O", 0.5709, 0.8929, 0.9128], ["Zr", 0.7858, 0.2003, 0.6903], ["O", 0.4019, 0.2963, 0.8532], ["O", 0.0171, 0.5662, 0.8265], ["Y", 0.6281, 0.9244, 0.7436], ["O", 0.3207, 0.8613, 0.8932], ["O", 0.5471, 0.0493, 0.7755], ["Zr", 0.4917, 0.3443, 0.932], ["Zr", 0.7499, 0.6455, 0.8729], ["Zr", 0.6297, 0.2546, 0.7511], ["O", 0.1177, 0.2819, 0.7697], ["O", 0.7496, 0.2414, 0.882], ["Zr", 0.4778, 0.7985, 0.8717], ["O", 0.2874, 0.0042, 0.7129], ["O", 0.8973, 0.4269, 0.7087], ["O", 0.846, 0.1831, 0.9644], ["O", 0.003, 0.2397, 0.7027], ["Zr", 0.0984, 0.8693, 0.7387], ["O", 0.8705, 0.2227, 0.8217], ["O", 0.591, 0.167, 0.7092], ["O", 0.9535, 0.6979, 0.8935], ["O", 0.8004, 0.2074, 0.7473], ["O", 0.4281, 0.8107, 0.7131], ["O", 0.6207, 0.4542, 0.8971], ["Zr", 0.6634, 0.0449, 0.8153], ["O", 0.4344, 0.6103, 0.8996], ["Zr", 0.594, 0.2798, 0.8647], ["O", 0.7198, 0.4686, 0.8431], ["O", 0.7658, 0.4426, 0.7723], ["O", 0.1291, 0.3229, 0.8604], ["O", 0.1752, 0.3387, 0.653], ["O", 0.4956, 0.4857, 0.6567], ["O", 0.1424, 0.7235, 0.713], ["O", 0.6084, 0.4179, 0.7257], ["Zr", 0.5187, 0.6736, 0.806], ["O", 0.6536, 0.6158, 0.7873], ["Y", 0.7032, 0.1251, 0.9269], ["Y", 0.936, 0.9253, 0.8047], ["O", 0.6872, 0.8493, 0.9658], ["O", 0.731, 0.9208, 0.7903], ["O", 0.0024, 0.4995, 0.6519], ["O", 0.489, 0.0074, 0.6542], ["O", 0.1627, 0.8383, 0.9608], ["O", 0.8818, 0.7452, 0.8356], ["O", 0.479, 0.1628, 0.9081], ["Zr", 0.855, 0.576, 0.8074], ["O", 0.3405, 0.4893, 0.8174], ["O", 0.2478, 0.8482, 0.7686], ["Zr", 0.3473, 0.0224, 0.7965], ["O", 0.489, 0.0057, 0.9612], ["O", 0.5101, 0.5113, 0.9616], ["O", 0.3291, 0.1691, 0.9609], ["Zr", 0.346, 0.456, 0.8659], ["O", 0.2214, 0.9478, 0.8356], ["Y", 0.1052, 0.1862, 0.9347], ["Zr", 0.2343, 0.2044, 0.7513], ["O", 0.42, 0.209, 0.7702], ["O", 0.9131, 0.1317, 0.9087], ["O", 0.3075, 0.3077, 0.9071], ["Zr", 0.5366, 0.7168, 0.9369], ["O", 0.8431, 0.667, 0.6555], ["O", 0.3082, 0.1604, 0.6549], ["O", 0.576, 0.6644, 0.8523], ["Zr", 0.9007, 0.1602, 0.8651], ["O", 0.229, 0.5137, 0.72], ["O", 0.9023, 0.728, 0.7145], ["O", 0.4476, 0.7163, 0.7677], ["O", 0.2748, 0.6291, 0.8593], ["O", 0.6988, 0.983, 0.857], ["Zr", 0.0164, 0.3609, 0.7385], ["O", 0.9954, 0.9856, 0.963], ["O", 0.7548, 0.7594, 0.9112], ["O", 0.3323, 0.6853, 0.6552], ["Y", 0.1046, 0.4206, 0.8138], ["O", 0.6381, 0.711, 0.7215], ["Zr", 0.3343, 0.8902, 0.6844], ["Y", 0.5026, 0.295, 0.6836], ["O", 0.9934, 0.0436, 0.8471], ["O", 0.1517, 0.0228, 0.7791], ["Y", 0.1358, 0.733, 0.8609], ["O", 0.8353, 0.1631, 0.651], ["Zr", 0.3234, 0.9721, 0.9293], ["Zr", 0.1379, 0.183, 0.6815], ["O", 0.6816, 0.327, 0.6549], ["O", 0.6436, 0.8007, 0.6543], ["Y", 0.8115, 0.8488, 0.6856], ["O", 0.1699, 0.3553, 0.9649], ["O", 0.7478, 0.0023, 0.7033], ["O", 0.0674, 0.0383, 0.7241], ["O", 0.1538, 0.8114, 0.6554], ["Y", 0.2028, 0.1044, 0.8663], ["Zr", 0.2677, 0.6814, 0.747], ["Zr", 0.9445, 0.8087, 0.9308], ["O", 0.1444, 0.9906, 0.9118], ["Y", 0.4235, 0.6056, 0.688], ["O", 0.4787, 0.8388, 0.8247], ["Zr", 0.7266, 0.6098, 0.7452], ["Zr", 0.9709, 0.6101, 0.6826], ["O", 0.3108, 0.2964, 0.71], ["O", 0.8481, 0.6666, 0.9635], ["O", 0.5313, 0.1316, 0.8304], ["O", 0.0947, 0.5253, 0.7702], ["O", 0.9293, 0.7454, 0.7732], ["O", 0.3661, 0.682, 0.9627]]}, "definitions": "The barrier for holes is the channel's valence edge less the insulator's, and that for electrons is the insulator's conduction edge less the channel's. By our own rule, the glass's valence edge passes over one filled level for every 20 anions, which in oxides usually puts it 0.2 to 0.7 eV under the highest, and with nitrogen can put it further. Its conduction edge passes over up to as many empty levels that are spread over fewer than ten atoms.", "notes_on_the_results": {"known_limit": "Against 12 measured cases on GaN and SiC, ten of this method's conduction edges were within about 0.8 eV, as often high as low. MgO's was about 3 eV too low, and that of an oxide of Al and Ti 1.5 eV too high. So a change in the barrier for electrons between insulators was no better than predicting none. "}, "run_times": ["r²SCAN and HSE06 on the channel's crystal (8 atoms): 8 s on 16 vCPUs (Intel Xeon).", "melt, quench and vibrations of the glass with PET-MAD, 6 runs (97 atoms): 1,928 to 1,986 s each on 4 vCPUs (AMD EPYC).", "r²SCAN relaxation of the glass in the DFT code, 6 runs (97 atoms): 87 to 364 s each on 16 vCPUs (AMD EPYC, Intel Xeon).", "levels of the glass in the DFT code, once with HSE06 and twice with dielectric-dependent PBE0, 6 runs (97 atoms): 186 to 723 s each on 16 vCPUs (AMD EPYC, Intel Xeon).", "melt and quench of the insulator on the channel with PET-MAD, 10 runs (274 atoms): 1,029 to 2,319 s each on 16 vCPUs (AMD EPYC, Intel Xeon).", "r²SCAN relaxation of the stack in the DFT code, 10 runs (370 atoms): 165 to 379 s each on 16 vCPUs (AMD EPYC, Intel Xeon)."]}